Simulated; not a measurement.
{"material": "amorphous SiO₂/largely crystalline HfO₂ with an oxide layer of 75% Tl and 25% Al", "family": "dipole layers between amorphous silica and largely crystalline hafnia", "design": {"dopant": "Al", "codopant": "Tl", "share": 75}, "added_cations_1e14_per_cm2": {"Al": 1.81, "Tl": 5.44}, "method": "Learned potentials made this structure. NEP89 quenched the two films, and PET-MAD relaxed them, and then, with every mass set to 25 u, melted the middle of the stack at 5000 K, held it at 3200 K for 4.5 ps, cooled it to 1400 K in 9 ps and then to 100 K, and relaxed it. r²SCAN at 500 eV (PAW, Γ point, dipole correction) then relaxed it for up to 12 steps, towards 0.12 eV/Å. Atoms tagged 0 stayed where the potentials put them, and those tagged 2 moved as one body. The undoped stacks' and crystalline oxides' values were calculated beforehand in the DFT code, with the same PAW files. A threshold shift is the vacuum step of a blank, which is the same stack with a layer of HfO₂, less this stack's.", "check_against_measurements": "This method missed its check: for six elements, differences between mean shifts were 0.32 V off, where 0.25 was allowed and predicting no change gives 0.44. That supports a large change's direction, and not its size. The other quantities are unchecked. Measured with Al alone, in other stacks: +40 mV for each 10¹⁴/cm² (Suarez-Segovia et al., IEEE Electron Device Letters), and +0.12 V for 0.56 nm of its oxide (Zheng et al., IEEE Transactions on Electron Devices, 2022). No measured shift was compared for Tl.", "limits": "There is no silicon channel, gate metal or fixed charge, and the layer was put at the interface by hand. The potentials have no explicit long-range electrostatics. PET-MAD's energies favour large dipoles more than r²SCAN's do, so it probably exaggerates differences between layers. The slab's free faces can set its gap. The melt's height is fixed by an assumed volume for each oxide, which the added thickness mostly repeats.", "note": "This is one small glass. Its step scatters from glass to glass by 0.6 to 1.2 V, depending on the layer, so only the mean of many is a prediction. A state's shares are as the DFT code divides it among the atoms, and another division would give other shares.", "zero_of_the_shifts": "The blank only adds HfO₂ to HfO₂, which should shift nothing, yet its vacuum step lies 0.26 ± 0.05 V from that of the stack with no layer, for an unknown cause. So the zero of these shifts is unsure by about that much, and those from the blank were mostly more negative than the measured ones.", "threshold_shift_of_all_cells_V": {"mean": -1.077, "standard_error": 0.091, "cells": 123, "mean_from_the_stack_with_no_layer": -0.815}, "r2SCAN": {"vacuum_step_hafnia_less_silica_eV": -0.966, "slab_gap_eV": 3.651, "highest_filled_state_shares": {"O": 0.61, "Si": 0.02, "Hf": 0.02, "Al": 0.0, "Tl": 0.35}, "lowest_empty_state_shares": {"O": 0.33, "Si": 0.01, "Hf": 0.06, "Al": 0.0, "Tl": 0.6}, "threshold_shift_V": -0.66, "largest_force_left_eV_per_angstrom": 0.038, "dopants": {"Al": {"effective_coordination_number": 3.91, "oxygen_bond_angstrom": 1.753, "share_of_its_oxygens_on_Si": 0.38, "share_of_its_oxygens_on_Hf": 0.62}, "Tl": {"effective_coordination_number": 2.97, "oxygen_bond_angstrom": 2.609, "share_of_its_oxygens_on_Si": 0.64, "share_of_its_oxygens_on_Hf": 0.5}}, "Si_O_Si_bridges": 44, "oxygens_on_one_Si": 8, "O_O_bonds": 0}, "structure_from_the_learned_potentials": {"cell_angstrom": [10.5, 10.5, 29.0], "elements": "O Si O O O O O O O O O O O Si Si Si O O Si Si O O O O Si Si O Si Si O Si O Si O O O O Si O Si Si O O O Si O O O O O Si O O O O O O O Si O Si O Si O O Si Si Si Si O O O O Hf O O O Hf O O O Hf O O Hf O O Hf Hf O O Hf O O O O Hf O O O O Hf Hf O Hf O Hf Hf O Hf O O O Hf O O Hf O O Hf O O O Hf Hf O Hf O O O O Hf Hf O O Hf O O O O O Hf O O Al Tl O O Tl O Tl Tl O O Tl Tl O Al", "tags": "10011000111011110011001000001110011011000111110101101001111000011100110012112122211122112221111112212122222121121222112122112111221221122111222111111111111111", "positions_angstrom": [[7.246, 9.839, 12.624], [8.002, 7.991, 6.116], [7.133, 3.147, 7.487], [7.886, 6.582, 9.57], [0.613, 4.832, 10.13], [8.863, 3.274, 5.58], [6.727, 7.056, 5.73], [1.797, 2.548, 8.566], [1.194, 9.158, 11.348], [4.3, 5.548, 12.786], [2.074, 6.795, 10.752], [3.029, 1.208, 6.652], [0.394, 0.27, 9.424], [6.083, 0.368, 12.053], [10.262, 3.911, 11.248], [3.889, 6.845, 13.731], [7.755, 9.486, 5.455], [6.931, 1.698, 5.231], [4.673, 4.94, 11.336], [2.469, 8.187, 11.414], [6.109, 5.636, 7.863], [7.339, 0.576, 7.591], [3.088, 6.364, 15.028], [2.779, 5.827, 8.468], [5.842, 5.8, 6.276], [6.678, 1.872, 8.358], [9.803, 2.257, 8.035], [6.895, 0.259, 6.032], [4.857, 9.301, 9.625], [2.906, 7.894, 12.938], [8.93, 1.497, 15.732], [10.271, 7.116, 8.248], [10.006, 3.238, 6.717], [8.987, 0.046, 16.444], [5.839, 3.83, 11.483], [5.298, 10.439, 6.034], [5.405, 6.05, 10.426], [7.22, 3.009, 11.19], [10.113, 4.796, 7.163], [2.876, 5.554, 6.868], [8.895, 7.682, 8.906], [7.204, 2.221, 9.795], [8.566, 3.925, 11.26], [5.723, 10.397, 10.496], [10.4, 9.814, 10.651], [9.636, 0.105, 11.837], [8.03, 8.326, 7.701], [3.29, 4.459, 10.631], [1.516, 6.285, 6.283], [4.852, 0.492, 13.035], [8.742, 10.316, 13.163], [4.183, 9.732, 8.2], [6.995, 1.758, 12.193], [0.881, 2.665, 6.068], [4.234, 6.1, 6.145], [9.355, 8.713, 10.06], [9.222, 9.025, 13.989], [3.7, 8.821, 10.612], [2.136, 5.421, 9.941], [3.01, 3.944, 6.675], [10.464, 6.344, 6.824], [6.355, 4.455, 5.46], [4.367, 0.51, 7.238], [0.258, 4.15, 12.736], [0.109, 2.434, 10.647], [6.288, 6.57, 9.191], [2.219, 2.569, 6.986], [7.271, 3.165, 5.875], [0.411, 1.878, 9.171], [5.819, 8.107, 9.124], [9.401, 7.14, 5.818], [5.075, 1.674, 8.14], [7.751, 8.093, 16.339], [9.268, 9.941, 23.342], [4.019, 9.859, 19.97], [0.293, 9.871, 19.263], [5.767, 8.477, 21.948], [9.295, 5.7, 19.536], [2.268, 0.7, 21.762], [2.268, 3.226, 21.95], [7.518, 0.734, 23.717], [7.358, 8.249, 18.283], [3.503, 4.223, 16.845], [0.698, 7.082, 20.068], [7.517, 7.359, 22.238], [4.016, 5.985, 23.709], [5.659, 9.512, 18.081], [4.135, 3.094, 18.312], [2.268, 9.942, 23.343], [4.019, 8.793, 23.769], [9.266, 0.695, 21.758], [5.782, 0.464, 19.592], [9.075, 4.488, 17.852], [5.697, 1.776, 18.074], [2.179, 2.128, 18.13], [7.392, 7.076, 20.066], [7.541, 3.086, 18.285], [4.018, 0.735, 23.713], [2.268, 8.475, 21.951], [9.289, 7.358, 18.411], [5.768, 5.951, 21.756], [2.265, 5.717, 19.736], [4.018, 2.11, 22.242], [9.268, 3.22, 21.953], [5.768, 4.694, 23.338], [7.515, 3.545, 23.768], [4.016, 7.361, 22.24], [0.379, 3.305, 17.614], [7.517, 8.793, 23.765], [4.051, 8.421, 18.579], [3.984, 1.835, 20.062], [0.519, 3.542, 23.768], [0.946, 4.819, 16.394], [5.769, 9.944, 23.342], [9.269, 8.472, 21.95], [0.515, 5.983, 23.718], [9.323, 0.653, 19.69], [3.975, 7.101, 20.123], [9.271, 5.944, 21.757], [2.218, 0.61, 19.556], [2.262, 5.949, 21.759], [4.018, 3.544, 23.768], [7.691, 2.442, 16.23], [0.714, 8.224, 18.162], [0.517, 7.355, 22.243], [2.425, 6.771, 17.899], [5.838, 5.627, 19.639], [2.418, 9.483, 18.073], [0.518, 8.792, 23.769], [7.517, 5.986, 23.709], [7.45, 1.862, 20.06], [2.267, 4.693, 23.341], [7.516, 2.107, 22.243], [0.675, 4.569, 19.334], [3.943, 4.556, 19.72], [0.518, 2.107, 22.242], [5.768, 3.227, 21.947], [7.709, 9.889, 19.454], [5.895, 4.287, 18.072], [0.58, 1.721, 20.222], [5.77, 0.701, 21.761], [9.268, 4.692, 23.342], [0.516, 0.732, 23.713], [9.371, 2.02, 18.281], [2.516, 5.575, 16.437], [1.499, 2.406, 13.876], [10.327, 2.361, 15.85], [7.6, 4.563, 19.879], [4.432, 9.755, 15.045], [0.197, 8.296, 16.318], [7.366, 7.261, 12.735], [5.6, 2.611, 14.638], [5.671, 6.991, 18.105], [8.762, 1.141, 14.108], [6.407, 5.936, 15.802], [9.85, 5.518, 14.719], [5.253, 7.61, 14.118], [9.185, 8.942, 15.745]]}, "structure_after_r2SCAN": {"cell_angstrom": [10.5, 10.5, 29.0], "elements": "O Si O O O O O O O O O O O Si Si Si O O Si Si O O O O Si Si O Si Si O Si O Si O O O O Si O Si Si O O O Si O O O O O Si O O O O O O O Si O Si O Si O O Si Si Si Si O O O O Hf O O O Hf O O O Hf O O Hf O O Hf Hf O O Hf O O O O Hf O O O O Hf Hf O Hf O Hf Hf O Hf O O O Hf O O Hf O O Hf O O O Hf Hf O Hf O O O O Hf Hf O O Hf O O O O O Hf O O Al Tl O O Tl O Tl Tl O O Tl Tl O Al", "tags": "10011000111011110011001000001110011011000111110101101001111000011100110012112122211122112221111112212122222121121222112122112111221221122111222111111111111111", "positions_angstrom": [[7.372, 9.669, 12.464], [8.002, 7.991, 6.116], [7.133, 3.147, 7.487], [7.902, 6.575, 9.572], [0.664, 4.778, 10.148], [8.863, 3.274, 5.58], [6.727, 7.056, 5.73], [1.797, 2.548, 8.566], [1.289, 9.05, 11.267], [4.346, 5.46, 12.734], [2.195, 6.677, 10.816], [3.029, 1.208, 6.652], [0.467, 0.232, 9.378], [6.203, 0.24, 11.994], [10.308, 3.845, 11.257], [3.929, 6.691, 13.746], [7.755, 9.486, 5.455], [6.931, 1.698, 5.231], [4.726, 4.846, 11.3], [2.565, 8.091, 11.437], [6.109, 5.636, 7.863], [7.339, 0.576, 7.591], [3.121, 6.053, 14.967], [2.779, 5.827, 8.468], [5.842, 5.8, 6.276], [6.678, 1.872, 8.358], [9.803, 2.257, 8.035], [6.895, 0.259, 6.032], [4.885, 9.267, 9.603], [2.991, 7.814, 12.974], [9.128, 1.082, 15.671], [10.271, 7.116, 8.248], [10.006, 3.238, 6.717], [9.142, -0.395, 16.324], [5.888, 3.736, 11.487], [5.298, 10.439, 6.034], [5.454, 5.98, 10.42], [7.277, 2.935, 11.198], [10.113, 4.796, 7.163], [2.876, 5.554, 6.868], [8.895, 7.682, 8.906], [7.254, 2.202, 9.776], [8.613, 3.867, 11.296], [5.787, 10.36, 10.43], [10.505, 9.748, 10.597], [9.79, 0.015, 11.82], [8.03, 8.326, 7.701], [3.362, 4.35, 10.561], [1.516, 6.285, 6.283], [4.996, 0.306, 13.003], [8.855, 10.071, 13.068], [4.183, 9.732, 8.2], [7.092, 1.644, 12.156], [0.881, 2.665, 6.068], [4.234, 6.1, 6.145], [9.388, 8.706, 10.042], [9.329, 8.733, 13.831], [3.788, 8.75, 10.638], [2.194, 5.343, 9.944], [3.01, 3.944, 6.675], [10.464, 6.344, 6.824], [6.355, 4.455, 5.46], [4.367, 0.51, 7.238], [0.348, 4.011, 12.734], [0.112, 2.373, 10.627], [6.307, 6.544, 9.194], [2.219, 2.569, 6.986], [7.271, 3.165, 5.875], [0.422, 1.844, 9.149], [5.814, 8.063, 9.078], [9.401, 7.14, 5.818], [5.075, 1.674, 8.14], [8.004, 7.6, 16.178], [9.543, 9.361, 23.207], [4.288, 9.302, 19.853], [0.54, 9.325, 19.097], [6.043, 7.897, 21.814], [9.557, 5.184, 19.416], [2.543, 0.12, 21.627], [2.544, 2.646, 21.816], [7.794, 0.154, 23.583], [7.622, 7.718, 18.129], [3.769, 3.764, 16.711], [0.947, 6.541, 19.933], [7.792, 6.779, 22.104], [4.291, 5.405, 23.575], [5.909, 8.982, 17.942], [4.389, 2.576, 18.166], [2.543, 9.362, 23.209], [4.294, 8.213, 23.635], [9.541, 0.115, 21.624], [6.047, -0.075, 19.447], [9.348, 3.976, 17.765], [5.958, 1.254, 17.951], [2.454, 1.606, 17.992], [7.671, 6.532, 19.914], [7.803, 2.586, 18.223], [4.293, 0.155, 23.579], [2.543, 7.895, 21.816], [9.556, 6.817, 18.249], [6.044, 5.371, 21.622], [2.52, 5.184, 19.609], [4.293, 1.53, 22.108], [9.543, 2.64, 21.819], [6.043, 4.114, 23.204], [7.79, 2.965, 23.634], [4.292, 6.781, 22.106], [0.646, 2.77, 17.526], [7.792, 8.213, 23.63], [4.308, 7.895, 18.458], [4.251, 1.281, 19.911], [0.794, 2.962, 23.634], [1.174, 4.299, 16.31], [6.044, 9.364, 23.207], [9.545, 7.892, 21.816], [0.79, 5.403, 23.584], [9.587, 0.105, 19.558], [4.255, 6.542, 19.985], [9.546, 5.364, 21.623], [2.49, 0.069, 19.414], [2.537, 5.369, 21.625], [4.294, 2.964, 23.633], [7.931, 2.058, 16.183], [0.959, 7.701, 17.99], [0.792, 6.775, 22.109], [2.654, 6.256, 17.783], [6.087, 5.099, 19.51], [2.682, 8.961, 17.946], [0.794, 8.212, 23.635], [7.792, 5.406, 23.575], [7.716, 1.3, 19.942], [2.543, 4.113, 23.207], [7.792, 1.527, 22.109], [0.95, 4.02, 19.237], [4.185, 4.008, 19.582], [0.793, 1.527, 22.108], [6.043, 2.647, 21.813], [7.978, 9.345, 19.292], [6.151, 3.77, 17.957], [0.857, 1.16, 20.077], [6.046, 0.121, 21.627], [9.543, 4.112, 23.207], [0.791, 0.152, 23.579], [9.626, 1.503, 18.174], [2.722, 5.084, 16.321], [1.51, 2.052, 13.605], [10.565, 1.864, 15.76], [7.854, 4.034, 19.784], [4.457, 9.624, 15.014], [0.398, 7.884, 16.161], [7.422, 7.044, 12.79], [5.833, 2.311, 14.68], [5.935, 6.462, 17.96], [8.847, 0.844, 14.057], [6.457, 5.534, 15.658], [9.895, 5.08, 14.877], [5.275, 7.43, 14.235], [9.384, 8.532, 15.589]]}, "run_times": ["melt and quench of 2 cells with the learned potential PET-MAD, 64 runs (158 atoms): 2,006 to 5,754 s each on 4 vCPUs (AMD EPYC, Intel Xeon).", "r²SCAN relaxation, 123 runs (158 atoms): 98 to 1,261 s each on 16 vCPUs (AMD EPYC, Intel Xeon).", "HSE06 single point, 4 runs (158 atoms): 378 to 661 s each on 16 vCPUs (AMD EPYC, Intel Xeon)."]}